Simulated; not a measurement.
{"formula": "Cs5AsP4Se12", "space_group": "P4_2/m", "property": "refractive index and optical absorption", "method": {"name": "r²SCAN+rVV10 by independent particles, moved to HSE06's gap, without excitons, local fields, phonons or spin–orbit coupling", "program": "dft", "known_error": "In our tests on 54 crystals with direct gaps over 1.2 eV, it missed the refractive index measured below the gap by 3% on average, while Abbe numbers were about a quarter too high, and absorption near the edge was often only half the measured."}, "notes": ["The onsets share the error of HSE06's gap. In our tests on 150 semiconductors to which it gave 1 to 4 eV, HSE06 missed the measured gap by 0.3 eV on average, and was up to about 1 eV too narrow in ionic ones.", "Coordinates of k are in the reciprocal axes of the conventional cell.", "The remaining notes are on the crystal's structure and ground state.", "The gap in r²SCAN+rVV10 is typically 20 to 30% too narrow, by our tests."], "values": {"refractive_index_at_long_wavelengths": 2.36, "electronic_permittivity": 5.57, "refractive_index_at_589_nm": 2.57, "refractive_index_at_589_nm_by_polarisation": {"across c": 2.6, "along c": 2.51}, "birefringence_at_long_wavelengths": 0.043, "birefringence_at_589_nm": 0.093, "abbe_number": null, "onset_of_direct_absorption_at_1_per_μm_eV": 2.73, "onset_above_band_gap_eV": 0.35, "onset_of_direct_absorption_at_10_per_μm_eV": 3.06, "direct_absorption_at_589_nm_per_μm": 0, "efficiency_of_an_ideal_solar_cell_0.5_μm_thick_by_direct_absorption_percent": 8.1}, "structure": {"cell": {"a": 13.827, "c": 7.556}, "sites": [["Cs", "2a", 0, 0, 0], ["Cs", "4j", 0.3222, 0.341, 0], ["Cs", "4j", 0.3236, 0.9689, 0], ["As", "2c", 0, 0.5, 0], ["P", "4j", 0.1155, 0.7452, 0], ["P", "4j", 0.2039, 0.6066, 0], ["Se", "4j", 0.0349, 0.3091, 0], ["Se", "4j", 0.3555, 0.6331, 0], ["Se", "8k", 0.1485, 0.5263, 0.2332], ["Se", "8k", 0.1526, 0.8206, 0.2418]], "relaxed_in": "r²SCAN+rVV10", "starting_structure": "a measured one from the Crystallography Open Database"}, "ground_state": {"method": "r²SCAN+rVV10", "program": "dft", "energy_above_hull_meV_per_atom": 0, "magnetic_order": "none"}, "notes_on_the_results": {"notes": ["Every transition is moved up by 0.59 eV, which makes the least direct gap 2.42 eV, as in HSE06. The band gap in HSE06 is 2.39 eV, and without phonons nothing is absorbed between the two.", "The transition across r²SCAN+rVV10's least direct gap, at a point near k = (0.22, 0.11, 0), is forbidden or nearly so: its Kane energy 2|p|²/m is under 0.01 eV. The first transition at that point whose mean Kane energy is 1 eV or more lies 0.59 eV higher.", "Direct absorption that is under 1 per μm, but can still matter in a thick piece, begins at the least direct gap of 2.42 eV.", "The polarisations' onsets lie close together: their spread, from where one reaches 1 per μm to where all do, is 0.06 eV.", "Up to 9 eV, the mean ε₂, smoothed by 0.1 eV, has peaks of 7.3 at 4.1 eV, 6.9 at 4.9 eV and 6.6 at 7.3 eV.", "The mean index rises by 0.2384 from 656 to 486 nm, for an Abbe number of 6.6, which doesn't count, since the crystal absorbs at or near those wavelengths.", "Sunlight (AM1.5G) offers 7.7 mA/cm² above the band gap of 2.39 eV, of which a film 500 nm thick on a mirror, with no reflection at its front, absorbs 4.2. With only the radiative loss of a perfect absorber with that gap, a film's efficiency would be 8.1%."]}, "run_times": {"this_property": ["HSE06 single point with band energies (44 atoms, 4 k-points, bands at 5 k-points): 41 s on 32 vCPUs (AMD EPYC).", "r²SCAN+rVV10 single point with independent-particle optics (44 atoms, 12 k-points, 519 bands, k·p interpolation between the k-points): 3.1 min on 16 vCPUs (Intel Xeon).", "r²SCAN+rVV10 single point with independent-particle optics (44 atoms, 12 k-points, 1 k-point for the optics, 85 empty bands): 96 s on 16 vCPUs (Intel Xeon).", "Together these used 97 vCPU-minutes."]}}